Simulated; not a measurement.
{"formula": "NaCeSiS4", "space_group": "P2_1/m", "property": "magnetic ground state among collinear orders", "method": {"name": "r²SCAN", "program": "dft", "known_error": "On compounds of Ce, Yb and the actinides in our tests, it told rightly whether a magnet has a net moment or is an antiferromagnet in 29 of 41, and gave moments to 30 of 43 that have no magnetic order. Its competing phases and elements may have used any of our builds. Put on one zero, their energies agreed within 0.13 meV per atom in nine of ten, but about one magnetic run in fifty ended in another state."}, "notes": ["The moments are spins alone, and a site's is that within a sphere whose radius is about 0.4 of its atom's shortest bond.", "r²SCAN leaves the 4f electron of trivalent Ce at the Fermi level, which can make an insulator a metal. A partly filled 4f shell has several states in r²SCAN, and a calculation can end in one that is up to 0.1 eV per atom above the lowest.", "The moment on Ce is the spin alone, without the orbital moment, which opposes the spin and is usually larger."], "caution": "Some of these results are doubtful; see the notes after them.", "values": {"magnetic_order": "antiferromagnetic", "kind_of_order_is_decided_in_this_method": true, "net_moment_μB_per_formula_unit": 0.0, "site_moments_μB": {"Ce": [0.99, -0.99]}, "list_of_orders": [{"order": "the ground state's order (spins opposed in half of the Ce–Ce pairs at 4.39 Å, half at 5.05 Å, none of the other Ce–Ce pairs at 6.54 Å, all of the bridged Ce–Ce pairs at 6.55 Å and half of the Ce–Ce pairs at 7.77 Å)", "energy_meV_per_magnetic_atom": -1.8}, {"order": "spins opposed in half of the Ce–Ce pairs at 4.39 Å, half at 5.05 Å, all of the other Ce–Ce pairs at 6.54 Å, all of the bridged Ce–Ce pairs at 6.55 Å and half of the Ce–Ce pairs at 7.77 Å", "energy_meV_per_magnetic_atom": -1.8}, {"order": "spins opposed in none of the Ce–Ce pairs at 4.39 Å, all at 5.05 Å, all of the other Ce–Ce pairs at 6.54 Å, none of the bridged Ce–Ce pairs at 6.55 Å and all of the Ce–Ce pairs at 7.77 Å", "energy_meV_per_magnetic_atom": -0.2}, {"order": "parallel spins", "energy_meV_per_magnetic_atom": 0}]}, "structure": {"cell": {"a": 6.543, "b": 6.549, "c": 8.018, "beta": 105.44}, "sites": [["Na", "2e", 0.2527, 0.25, 0.0589], ["Ce", "2e", 0.2317, 0.25, 0.5559], ["Si", "2e", 0.7737, 0.25, 0.6985], ["S", "2e", 0.5704, 0.25, 0.8606], ["S", "2e", 0.6061, 0.25, 0.4305], ["S", "4f", 0.0139, 0.001, 0.2563]], "relaxed_in": "r²SCAN", "starting_structure": "a calculated one from the Alexandria database"}, "ground_state": {"method": "r²SCAN", "program": "dft", "energy_above_hull_meV_per_atom": 0}, "notes_on_the_results": {"notes": ["By their coarse meshes of k-points, the list's energies can be several meV off.", "Spins are opposed in half of the Ce–Ce pairs at 4.39 Å and in half at 5.05 Å. The spins form (011) layers 1.9 to 3.1 Å apart, two up and two down. The pairs that S bridges at over 140° are Ce–S–Ce at 6.55 Å (145°), all opposed.", "This is the lowest state found from 11 collinear starts. The list's distances and energies, per Ce, are from rougher runs with fewer k-points, on the structure relaxed from parallel spins. With the full k-points, and relaxed only where that promised a gain, this state lies 1.3 meV per Ce below parallel spins. Relaxing this order promised next to no gain, so its structure is the one to which the parallel start relaxed. The list leaves out further states, from −0.1 up.", "Beside the open 4f shell of trivalent Ce, the gap in r²SCAN usually opens at the 4f levels, and one of this size was typically a third of HSE06's in our tests."]}}